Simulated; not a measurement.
{"formula": "HfSnS4", "space_group": "C2/m", "property": "relaxed structure and formation energy", "method": {"name": "r²SCAN+rVV10", "program": "dft", "known_error": "On layered crystals in our tests, it missed measured formation enthalpies by 0.08 eV per atom and volumes by 1.9% on average. Its competing phases and elements may have used any of our builds. Put on one zero, their energies agreed within 0.13 meV per atom in nine of ten, but about one magnetic run in fifty ended in another state."}, "notes": ["A learned potential took the relaxation's first steps, and DFT finished it. No distortion of lower symmetry was looked for, except any that an order of spins or orbitals brings, so the crystal may be unstable against one.", "The values with spin–orbit coupling rest on a further run, with no atom moved. All the others leave it out.", "The hull is built from a list of measured and predicted phases of these elements, in the same method. Most of those were relaxed by a learned potential and then loosely by DFT, which in a few left the potential's cell as it was.", "In our tests the cohesive energies of 22 transition metals missed by 0.4 eV per atom on average, and a compound carries its elements' errors in proportion.", "A label such as S1 counts that element's sites, in the structure's order.", "The formation energy is relative to hcp Hf, grey Sn and orthorhombic S₈.", "Our list of phases has no other structure of this formula, so none was compared."], "caution": "Some of these results are doubtful; see the notes after them.", "values": {"formation_energy_eV_per_atom": -1.103, "energy_above_hull_meV_per_atom": 61, "cohesive_energy_eV_per_atom": 4.85, "band_gap_eV": 0.38, "gap_is_direct": false, "least_direct_gap_eV": 1.0, "density_g_per_cm3": 5.13, "volume_Å3_per_atom": 22.97, "magnetic_order": "none", "formation_energy_with_spin_orbit_eV_per_atom": -1.099, "band_gap_with_spin_orbit_eV": 0.37, "least_direct_gap_with_spin_orbit_eV": 0.99, "dimensions_of_bonding": 2, "is_polar": false, "nearest_neighbours_Å": {"Hf–S": 2.54, "Sn–S": 2.55}, "neighbours": {"Hf": "6 S (4 at 2.54 and 2 at 2.59 Å) [HfS₆ octahedron]", "Sn": "6 S (4 at 2.55 and 2 at 2.60 Å) [SnS₆ octahedron]", "S1": "2 Sn at 2.55 Å and 1 Hf at 2.59 Å", "S2": "2 Hf at 2.54 Å and 1 Sn at 2.60 Å"}, "shortest_distances_of_other_pairs_Å": {"Hf–Hf": 3.64, "Sn–Sn": 3.64, "Hf–Sn": 3.67}, "lowest_mixture_of_other_formulas": [{"formula": "HfS2", "space_group": "P-3m1", "share_of_atoms": 0.5, "formation_energy_eV_per_atom": -1.806, "structure_is_from": "the Materials Project"}, {"formula": "SnS2", "space_group": "P-3m1", "share_of_atoms": 0.5, "formation_energy_eV_per_atom": -0.521, "structure_is_from": "the Materials Project"}], "energy_above_that_mixture_meV_per_atom": 61}, "structure": {"cell": {"a": 13.392, "b": 3.637, "c": 6.375, "beta": 117.42}, "sites": [["Hf", "2a", 0, 0, 0], ["Sn", "2d", 0, 0.5, 0.5], ["S", "4i", 0.1224, 0, 0.4545], ["S", "4i", 0.3781, 0, 0.0427]], "relaxed_in": "r²SCAN+rVV10", "before_relaxation": {"source": "a calculated one from the Alexandria database", "space_group": "C2/m", "cell": {"a": 14.731, "b": 3.656, "c": 6.439, "beta": 114.8}, "sites": [["Hf", "2a", 0, 0, 0], ["Sn", "2d", 0, 0.5, 0.5], ["S", "4i", 0.1095, 0, 0.4397], ["S", "4i", 0.3907, 0, 0.0534]]}}, "notes_on_the_results": {"notes": ["With a gap as narrow as this crystal's, r²SCAN+rVV10 can put the wrong valley lowest, as it does in Ge.", "Through its 6 S, Hf shares edges with 2 Hf and 4 Sn. Through its 6 S, Sn shares edges with 4 Hf and 2 Sn.", "The strongest bonds, judged by their lengths, form layers, and the shortest contact between those is S–S at 3.67 Å.", "No moments survive from a start with parallel spins.", "The band gap is indirect, from Γ to a point near k = (1, 0.47, −0.5). The least direct gap lies at Γ. Here k is in the reciprocal axes of the conventional cell.", "In r²SCAN+rVV10, a gap as narrow as this crystal's is often half the real one, or less."]}, "run_times": {"relaxation_and_ground_state": ["The learned potential PET-MAD, first guess at the structure, which DFT may not use (6 atoms): 12 s on 4 vCPUs (AMD EPYC).", "r²SCAN+rVV10 single point, 3 runs (6 atoms): from 8 s (96 k-points) to 17 s (360 k-points) on 4 vCPUs (AMD EPYC), summing to 37 s.", "r²SCAN+rVV10 relaxation, 3 runs (6 atoms): from 6 s (135 k-points, 2 steps) to 11 s (288 k-points, 4 steps) on 16 vCPUs (AMD EPYC), summing to 26 s.", "r²SCAN+rVV10 single point with band energies (6 atoms, 200 k-points, bands at 283 k-points): 8 s on 16 vCPUs (AMD EPYC).", "r²SCAN+rVV10 single point with band energies, 2 runs (6 atoms, 200 k-points): 12 s (bands at 30 k-points) and 13 s (bands at 34 k-points) on 4 vCPUs (AMD EPYC).", "r²SCAN+rVV10+SOC single point with band energies (6 atoms, 96 k-points, bands at 13 k-points): 8 s on 16 vCPUs (AMD EPYC).", "Together these used 16 vCPU-minutes."]}}